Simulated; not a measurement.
{"formula": "SbSI", "space_group": "Pnma", "property": "relaxed structure and ground state", "method": {"name": "r²SCAN", "program": "dft", "spin_orbit_shift_from": {"band gap": "r²SCAN+SOC", "formation energy": "r²SCAN+SOC"}, "in_general": "The crystal is relaxed with density functional theory in a plane-wave PAW code, using r²SCAN, a meta-GGA functional, with spin. DFT starts from a learned potential's guess (PET-MAD or PET-OMat) where that lies near the starting structure, and from the starting structure too where the guess goes far. A few collinear magnetic orders are tried wherever a moment survives, and the relaxation keeps the starting symmetry unless such an order lowers it. All this is at 0 K, for perfectly ordered crystals, without zero-point energy, spin–orbit coupling, a Hubbard U or long-range dispersion forces."}, "structure": {"cell": {"a": 8.894, "b": 4.11, "c": 10.46}, "sites": [["Sb", "4c", 0.1077, 0.25, 0.1247], ["S", "4c", 0.3484, 0.25, 0.4598], ["I", "4c", 0.0149, 0.25, 0.6775]], "relaxed_in": "r²SCAN", "starting_structure": "a measured one from the Crystallography Open Database", "before_relaxation": {"space_group": "Pnma", "cell": {"a": 8.52, "b": 4.1, "c": 10.13}, "sites": [["Sb", "4c", 0.1189, 0.25, 0.1243], ["S", "4c", 0.3404, 0.25, 0.4502], ["I", "4c", 0.008, 0.25, 0.6724]]}}, "values": {"volume_Å3_per_atom": 31.87, "density_g_per_cm3": 4.88, "formation_energy_eV_per_atom": -0.368, "cohesive_energy_eV_per_atom": 2.62, "band_gap_eV": 1.94, "least_direct_gap_eV": 2.05, "formation_energy_with_spin_orbit_eV_per_atom": -0.355, "band_gap_with_spin_orbit_eV": 1.72, "magnetic_order": "none"}, "measured": ["Measured at an unlisted temperature: a = 8.520 Å, b = 4.100 Å and c = 10.130 Å (Kikuchi et al., Journal of the Physical Society of Japan 23, 337, 1967; COD 1537520). The relaxed volume is 8.1% larger. In the measured cell, the relaxed fractional coordinates put every atom within 0.12 Å of its measured place."], "notes_on_the_results": {"notes": ["Relaxed SbSI: space group Pnma, 12 atoms in the primitive cell, 31.87 Å³ per atom, 4.88 g/cm³", "Neighbours: Sb has 3 S (1 at 2.47 and 2 at 2.71 Å) and 2 I at 3.11 Å. S has 3 Sb (1 at 2.47 and 2 at 2.71 Å). I has 2 Sb at 3.11 Å (83° apart). The shortest Sb–Sb distance is 3.83 Å.", "The strongest bonds, judged by their lengths, form chains, and the shortest contact between those is S–I at 3.74 Å.", "Formation energy: −0.368 eV per atom, from rhombohedral Sb (space group R-3m), orthorhombic S₈ (space group Fddd) and solid I₂ (space group Cmce).", "Magnetism: no moments survive from a start with parallel spins.", "Band gap (r²SCAN): 1.94 eV, indirect, from a point near k = (0.47, 0.14, 0) to the zone-boundary point k = (0.5, 0, 0.5). The least direct gap is 2.05 eV, at a point near k = (0.22, 0, 0.33). Here k is in the reciprocal axes of the conventional cell.", "Band gap in r²SCAN, with spin–orbit coupling: 1.72 eV, against 1.94 eV without it. With it the least direct gap is 1.86 eV.", "In r²SCAN the coupling raises the formation energy by 0.013 eV per atom, to −0.355."]}, "run_times": {"this_calculation": ["r²SCAN single point, 2 runs (12 atoms): 8 s (16 k-points) and 40 s (36 k-points, spin-polarised) on 4 vCPUs (Intel Xeon).", "r²SCAN relaxation (12 atoms, 36 k-points, 8 steps): 3.0 min on 4 vCPUs (Intel Xeon).", "r²SCAN relaxation (12 atoms, 108 k-points, 2 steps): 15 s on 16 vCPUs (Intel Xeon).", "r²SCAN single point with band energies, 2 runs (12 atoms, 36 k-points): 5 s (bands at 46 k-points) and 10 s (bands at 68 k-points) on 16 vCPUs (AMD EPYC).", "r²SCAN single point with band energies, 2 runs (12 atoms, 36 k-points): 21 s (bands at 30 k-points) and 22 s (bands at 10 k-points) on 4 vCPUs (Intel Xeon).", "r²SCAN+SOC single point with band energies, 2 runs (12 atoms, 16 k-points): 99 s (bands at 15 k-points) and 9.2 min (with a search for the band edges over many further k-points) on 16 vCPUs (AMD EPYC).", "Together these used 3.3 vCPU-hours."]}}